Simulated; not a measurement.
{"material": "Os(0001) on CoSi(001) (FeSi structure)", "family": "metal films on silicides and a germanide", "design": {"metal": "Os(0001)", "substrate": "CoSi(001)"}, "interface": "Os(0001) on CoSi(001) (FeSi structure)", "metal_structure": "hcp", "model": "A clean film on a clean face, at 0 K. It is strained to a common cell with at least six of its atoms to a layer, and never to a smaller one or a multiple of that, even where the two lattices match, so it usually meets the face at many different sites. The work of adhesion is the work to part them, or twice the metal's surface energy if that is less. The contact angle follows from it by the Young–Dupré equation.", "method": "r²SCAN+rVV10 with PAW at 450 eV, in the DFT code. The learned potential PET-MAD searched for the face's reconstruction and the film's placing, and DFT relaxed the lowest that it found, with the ceramic's lower half held and the film's outer layers rigid. There is no dipole correction. Each material's crystal and surface energy, and an insulator's band edges, were calculated once beforehand, and aren't among this design's timed runs.", "check_against_measurements": {"summary": "No measurement of wetting was found for these crystals, so the values are unchecked. On insulating oxides and halides, the same method's changes were 0.73 J/m² off, against 0.84 for predicting none.", "properties": {}}, "work_of_adhesion_J_per_m2": 4.27, "work_to_part_J_per_m2": 4.27, "work_to_part_before_sides_relax_J_per_m2": 4.65, "work_to_part_by_PET_MAD_J_per_m2": 3.51, "given_back_as_sides_relax_J_per_m2": {"film": 0.24, "ceramic": 0.14}, "contact_angle_degrees": 80, "metal_surface_energy_J_per_m2": 3.64, "ceramic_surface_energy_mean_of_both_faces_J_per_m2": 2.4, "first_layer_above_highest_ceramic_atom_angstrom": 1.97, "first_layer_to_nearest_ceramic_atom": {"Os–Co": {"least_angstrom": 2.31, "mean_angstrom": 2.65, "film_atoms": 15, "film_atoms_near_the_least": 7, "near_means_within_angstrom": 0.35}, "Os–Si": {"least_angstrom": 2.31, "mean_angstrom": 2.6, "film_atoms": 15, "film_atoms_near_the_least": 11, "near_means_within_angstrom": 0.35}}, "in_the_top_angstrom_of_a_cell_of_the_bare_face": "2 Si and 2 Co", "area_angstrom2": 95.7, "film_principal_strains": [0.0136, -0.0247], "angle_as_laid_between_film_shortest_in_plane_bond_and_face_shortest_repeat_degrees": 12.5, "k_mesh": [3, 3, 1], "crystals": ["CoSi is indexed in P213, with a = 4.376 Å, as DFT relaxed it. It started from the Crystallography Open Database's entry 1010036, which PET-MAD relaxed first."], "structure_relaxed_by_PET_MAD": {"cell_angstrom": [[4.376, 8.751, 0.0], [-8.751, 4.376, 0.0], [0.0, 0.0, 26.859]], "elements": ["Co", "Co", "Co", "Co", "Co", "Si", "Si", "Si", "Si", "Si", "Si", "Si", "Si", "Si", "Si", "Co", "Co", "Co", "Co", "Co", "Co", "Co", "Co", "Co", "Co", "Si", "Si", "Si", "Si", "Si", "Si", "Si", "Si", "Si", "Si", "Co", "Co", "Co", "Co", "Co", "Co", "Co", "Co", "Co", "Co", "Si", "Si", "Si", "Si", "Si", "Si", "Si", "Si", "Si", "Si", "Co", "Co", "Co", "Co", "Co", "Co", "Co", "Co", "Co", "Co", "Si", "Si", "Si", "Si", "Si", "Si", "Si", "Si", "Si", "Si", "Co", "Co", "Co", "Co", "Co", "Os", "Os", "Os", "Os", "Os", "Os", "Os", "Os", "Os", "Os", "Os", "Os", "Os", "Os", "Os", "Os", "Os", "Os", "Os", "Os", "Os", "Os", "Os", "Os", "Os", "Os", "Os", "Os", "Os", "Os", "Os", "Os", "Os", "Os", "Os", "Os", "Os", "Os", "Os", "Os", "Os", "Os", "Os", "Os", "Os", "Os", "Os", "Os", "Os", "Os", "Os", "Os", "Os", "Os", "Os", "Os", "Os", "Os", "Os", "Os"], "positions_angstrom": [[-0.494, 6.984, 5.547], [-4.87, 2.608, 5.547], [-4.87, 6.984, 5.547], [-4.87, 11.359, 5.547], [-0.494, 2.608, 5.547], [-2.69, 6.176, 5.5], [-2.69, 10.552, 5.5], [-7.066, 6.176, 5.5], [1.685, 6.176, 5.5], [-2.69, 1.8, 5.5], [-0.43, 4.792, 6.126], [-0.43, 9.167, 6.126], [-4.805, 4.792, 6.126], [-4.805, 9.167, 6.126], [-0.43, 0.416, 6.126], [-2.654, 8.328, 6.346], [-7.03, 3.952, 6.346], [1.721, 3.952, 6.346], [1.721, 8.328, 6.346], [-2.654, 3.952, 6.346], [-1.749, 6.091, 7.622], [-1.749, 10.467, 7.622], [-6.125, 6.091, 7.622], [2.627, 6.091, 7.622], [-1.749, 1.715, 7.622], [-3.975, 6.967, 7.635], [-3.975, 11.342, 7.635], [0.401, 2.591, 7.635], [0.401, 6.967, 7.635], [-3.975, 2.591, 7.635], [-1.778, 8.342, 8.458], [-6.154, 3.966, 8.458], [-6.154, 8.342, 8.458], [2.598, 8.342, 8.458], [-1.778, 3.966, 8.458], [-3.92, 4.831, 8.503], [-3.92, 9.207, 8.503], [-8.296, 4.831, 8.503], [0.456, 4.831, 8.503], [0.456, 9.207, 8.503], [-0.468, 7.01, 9.741], [-4.851, 2.653, 9.777], [-4.836, 7.019, 9.762], [-4.856, 11.396, 9.767], [-0.467, 2.657, 9.762], [-2.579, 6.128, 9.856], [-2.615, 10.517, 9.867], [-6.989, 6.132, 9.851], [1.762, 6.13, 9.878], [-2.606, 1.775, 9.828], [-0.367, 4.779, 10.68], [-0.44, 9.14, 10.603], [-4.812, 4.791, 10.616], [-4.768, 9.178, 10.625], [-0.425, 0.404, 10.637], [-2.616, 8.246, 10.679], [-7.059, 3.875, 10.717], [1.748, 3.866, 10.682], [1.693, 8.254, 10.67], [-2.629, 3.928, 10.69], [-1.632, 6.09, 12.023], [-1.714, 10.476, 11.996], [-6.095, 6.088, 11.965], [2.685, 6.12, 12.028], [-1.711, 1.783, 11.923], [-3.903, 6.948, 12.11], [-3.927, 11.324, 12.291], [0.437, 2.569, 12.222], [0.465, 6.996, 12.508], [-3.958, 2.693, 12.05], [-1.651, 8.276, 12.806], [-6.159, 3.957, 12.847], [-5.931, 8.302, 12.713], [2.559, 8.386, 12.721], [-1.732, 3.913, 12.877], [-3.979, 4.841, 12.781], [-3.827, 9.13, 12.739], [-8.378, 4.754, 12.822], [0.598, 4.723, 12.817], [0.486, 9.343, 12.659], [-4.787, 10.013, 14.858], [-5.604, 12.635, 14.966], [-8.264, 13.172, 14.941], [-10.916, 13.864, 14.854], [-3.896, 14.724, 14.949], [-6.507, 15.24, 14.809], [-9.12, 15.814, 14.467], [-3.051, 12.058, 14.87], [-2.232, 16.702, 14.916], [-4.806, 17.308, 14.98], [-7.382, 17.869, 14.972], [-1.255, 14.136, 14.836], [-3.01, 19.364, 14.812], [-5.666, 19.909, 14.837], [-8.283, 20.539, 14.82], [-3.307, 10.503, 17.012], [-4.149, 13.138, 17.052], [-6.799, 13.719, 17.013], [-9.424, 14.314, 16.996], [-2.413, 15.167, 17.048], [-5.074, 15.74, 17.034], [-7.692, 16.297, 16.976], [-10.28, 16.912, 16.964], [-0.674, 17.21, 16.976], [-3.294, 17.821, 17.047], [-5.925, 18.398, 17.058], [-8.561, 18.972, 17.022], [-5.933, 11.082, 17.05], [-8.556, 11.634, 17.006], [-6.804, 21.007, 16.954], [-4.767, 10.013, 19.203], [-5.642, 12.639, 19.203], [-8.267, 13.222, 19.203], [-10.892, 13.806, 19.203], [-3.892, 14.681, 19.203], [-6.517, 15.264, 19.203], [-9.142, 15.848, 19.203], [-3.016, 12.055, 19.203], [-2.141, 16.723, 19.203], [-4.767, 17.306, 19.203], [-7.392, 17.89, 19.203], [-1.266, 14.097, 19.203], [-3.016, 19.348, 19.203], [-5.642, 19.932, 19.203], [-8.267, 20.515, 19.203], [-3.308, 10.5, 21.359], [-4.183, 13.125, 21.359], [-6.808, 13.708, 21.359], [-9.434, 14.292, 21.359], [-2.433, 15.167, 21.359], [-5.058, 15.75, 21.359], [-7.684, 16.334, 21.359], [-10.309, 16.917, 21.359], [-0.683, 17.209, 21.359], [-3.308, 17.792, 21.359], [-5.933, 18.376, 21.359], [-8.559, 18.959, 21.359], [-5.933, 11.083, 21.359], [-8.559, 11.666, 21.359], [-6.808, 21.001, 21.359]]}, "structure_relaxed_by_DFT": {"cell_angstrom": [[4.376, 8.751, 0.0], [-8.751, 4.376, 0.0], [0.0, 0.0, 26.859]], "elements": ["Co", "Co", "Co", "Co", "Co", "Si", "Si", "Si", "Si", "Si", "Si", "Si", "Si", "Si", "Si", "Co", "Co", "Co", "Co", "Co", "Co", "Co", "Co", "Co", "Co", "Si", "Si", "Si", "Si", "Si", "Si", "Si", "Si", "Si", "Si", "Co", "Co", "Co", "Co", "Co", "Co", "Co", "Co", "Co", "Co", "Si", "Si", "Si", "Si", "Si", "Si", "Si", "Si", "Si", "Si", "Co", "Co", "Co", "Co", "Co", "Co", "Co", "Co", "Co", "Co", "Si", "Si", "Si", "Si", "Si", "Si", "Si", "Si", "Si", "Si", "Co", "Co", "Co", "Co", "Co", "Os", "Os", "Os", "Os", "Os", "Os", "Os", "Os", "Os", "Os", "Os", "Os", "Os", "Os", "Os", "Os", "Os", "Os", "Os", "Os", "Os", "Os", "Os", "Os", "Os", "Os", "Os", "Os", "Os", "Os", "Os", "Os", "Os", "Os", "Os", "Os", "Os", "Os", "Os", "Os", "Os", "Os", "Os", "Os", "Os", "Os", "Os", "Os", "Os", "Os", "Os", "Os", "Os", "Os", "Os", "Os", "Os", "Os", "Os", "Os"], "positions_angstrom": [[-0.494, 6.984, 5.547], [-4.87, 2.608, 5.547], [-4.87, 6.984, 5.547], [-4.87, 11.359, 5.547], [-0.494, 2.608, 5.547], [-2.69, 6.176, 5.5], [-2.69, 10.552, 5.5], [-7.066, 6.176, 5.5], [1.685, 6.176, 5.5], [-2.69, 1.8, 5.5], [-0.43, 4.792, 6.126], [-0.43, 9.167, 6.126], [-4.805, 4.792, 6.126], [-4.805, 9.167, 6.126], [-0.43, 0.416, 6.126], [-2.654, 8.328, 6.346], [-7.03, 3.952, 6.346], [1.721, 3.952, 6.346], [1.721, 8.328, 6.346], [-2.654, 3.952, 6.346], [-1.749, 6.091, 7.622], [-1.749, 10.467, 7.622], [-6.125, 6.091, 7.622], [2.627, 6.091, 7.622], [-1.749, 1.715, 7.622], [-3.975, 6.967, 7.635], [-3.975, 11.342, 7.635], [0.401, 2.591, 7.635], [0.401, 6.967, 7.635], [-3.975, 2.591, 7.635], [-1.778, 8.342, 8.458], [-6.154, 3.966, 8.458], [-6.154, 8.342, 8.458], [2.598, 8.342, 8.458], [-1.778, 3.966, 8.458], [-3.92, 4.831, 8.503], [-3.92, 9.207, 8.503], [-8.296, 4.831, 8.503], [0.456, 4.831, 8.503], [0.456, 9.207, 8.503], [-0.458, 7.01, 9.772], [-4.854, 2.651, 9.791], [-4.831, 7.014, 9.776], [-4.848, 11.391, 9.776], [-0.464, 2.66, 9.78], [-2.579, 6.137, 9.861], [-2.62, 10.524, 9.872], [-6.991, 6.138, 9.849], [1.764, 6.136, 9.88], [-2.614, 1.79, 9.839], [-0.37, 4.78, 10.68], [-0.429, 9.154, 10.614], [-4.818, 4.785, 10.615], [-4.768, 9.171, 10.625], [-0.431, 0.403, 10.627], [-2.604, 8.261, 10.687], [-7.065, 3.883, 10.719], [1.756, 3.879, 10.683], [1.698, 8.271, 10.657], [-2.631, 3.946, 10.708], [-1.631, 6.092, 12.039], [-1.71, 10.486, 12.001], [-6.089, 6.086, 11.963], [2.683, 6.12, 12.018], [-1.695, 1.798, 11.929], [-3.911, 6.963, 12.09], [-3.941, 11.338, 12.329], [0.44, 2.59, 12.18], [0.473, 7.007, 12.434], [-3.958, 2.699, 12.072], [-1.636, 8.284, 12.815], [-6.148, 3.943, 12.837], [-5.928, 8.311, 12.724], [2.573, 8.383, 12.698], [-1.722, 3.914, 12.88], [-3.992, 4.868, 12.8], [-3.814, 9.136, 12.74], [-8.353, 4.789, 12.811], [0.593, 4.745, 12.814], [0.513, 9.359, 12.682], [-4.791, 10.0, 14.842], [-5.624, 12.64, 14.94], [-8.282, 13.169, 14.921], [-10.939, 13.846, 14.848], [-3.902, 14.706, 14.929], [-6.527, 15.25, 14.785], [-9.126, 15.798, 14.533], [-3.085, 12.085, 14.847], [-2.242, 16.719, 14.905], [-4.81, 17.318, 14.967], [-7.383, 17.881, 14.942], [-1.278, 14.133, 14.822], [-3.029, 19.353, 14.805], [-5.68, 19.908, 14.835], [-8.303, 20.526, 14.788], [-3.315, 10.514, 16.985], [-4.171, 13.144, 17.036], [-6.822, 13.714, 16.998], [-9.441, 14.308, 16.971], [-2.436, 15.174, 17.017], [-5.084, 15.744, 17.008], [-7.713, 16.313, 16.951], [-10.301, 16.917, 16.952], [-0.689, 17.213, 16.962], [-3.31, 17.822, 17.031], [-5.948, 18.388, 17.034], [-8.572, 18.964, 16.997], [-5.95, 11.085, 17.018], [-8.57, 11.647, 16.999], [-6.83, 21.007, 16.947], [-4.789, 10.015, 19.138], [-5.664, 12.641, 19.138], [-8.289, 13.224, 19.138], [-10.915, 13.808, 19.138], [-3.914, 14.683, 19.138], [-6.539, 15.266, 19.138], [-9.164, 15.849, 19.138], [-3.038, 12.057, 19.138], [-2.163, 16.725, 19.138], [-4.789, 17.308, 19.138], [-7.414, 17.891, 19.138], [-1.288, 14.099, 19.138], [-3.038, 19.35, 19.138], [-5.664, 19.933, 19.138], [-8.289, 20.517, 19.138], [-3.33, 10.501, 21.294], [-4.205, 13.127, 21.294], [-6.831, 13.71, 21.294], [-9.456, 14.294, 21.294], [-2.455, 15.169, 21.294], [-5.08, 15.752, 21.294], [-7.706, 16.336, 21.294], [-10.331, 16.919, 21.294], [-0.705, 17.211, 21.294], [-3.33, 17.794, 21.294], [-5.956, 18.378, 21.294], [-8.581, 18.961, 21.294], [-5.956, 11.085, 21.294], [-8.581, 11.668, 21.294], [-6.831, 21.003, 21.294]]}, "run_times": ["search of a film's placings with PET-MAD (140 atoms): 83 s on 16 vCPUs (AMD EPYC).", "r²SCAN+rVV10 relaxation of a slab, 5 runs (60 to 140 atoms): 66 to 413 s each on 16 vCPUs (AMD EPYC, Intel Xeon)."]}